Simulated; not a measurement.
{"material": "amorphous Dy₀.₇Hf₀.₃O₁.₆₅ on monolayer MoS₂", "family": "amorphous insulators on monolayer channels", "design": {"channel": "MoS2", "host": "Dy", "guest": "Hf", "share": 0.3, "nitrogen": 0}, "what": "one periodic stack of partly crystallised Dy₀.₇Hf₀.₃O₁.₆₅ and monolayer MoS₂, with two interfaces", "formula": "Dy28Hf12Mo12H8O70S24", "method": "A stack is periodic, with one perfect trigonal prismatic sheet of 12 formula units between the two faces of a film of the insulator. The film was melted and quenched alone by the learned potential PET-MAD, with every mass set to 25 u, and four hydrogens on each face, which extra anions balance (two H₂O in an oxide). Restraints kept it within 21 Å, the anions apart, and each hydrogen on an anion near its face. That potential, with D3's dispersion, laid the sheet on the film and set the stack's height. Then r²SCAN+rVV10 relaxed its atoms for up to about eight steps at Γ, and r²SCAN at one other k-point lined up the sheet and the film's middle by the potentials at their atoms. The insulator's edges are medians over 6 cells of the glass alone, which PET-MAD quenched and r²SCAN relaxed. They are from PBE0 with 1/ε∞ of exact exchange, in one snapshot of PET-MAD's zero-point and 300 K vibrations. The sheet is cut from the 2H crystal, as r²SCAN+rVV10 relaxes that. Its edges are the free sheet's in HSE06, each moved as spin–orbit coupling moves r²SCAN's. The code is our DFT code, but for the crystal, the spin–orbit shifts and the glass's ε∞, which are VASP's.", "check_against_measurements": {"summary": "This method failed its check, against 20 barriers for holes by photoemission on MoS₂ and WS₂ of one or more layers. A change of insulator was 1.31 eV off (root mean square), where 0.5 was allowed and predicting no change gives 1.28. The values were 1.0 eV off, and the worst, one each of TiO₂ and ZnO, 2.5 eV. Three changes of channel on silica were 0.95 eV off, against 0.57. Six conduction edges by internal photoemission were from 0.4 eV too low to 1.4 eV too high. These figures are from before hydrogen was tethered to the anions in the melt. The channel's gap, which the barrier for electrons subtracts, is unchecked, as are the density, the permittivity and the bonds.", "properties": {}}, "known_limit": "Where our DFT code holds a lanthanide's 4f shell in the core, it uses pslibrary's PAW files with an added f projector. That projector was set by agreement with VASP, so a repeat in VASP isn't wholly independent.", "caveats": ["The barriers rest on the dipoles of the film's faces, which the potential and the assumed amount of hydrogen set, and the standard errors leave that out. The potential feels no long-range field, and nothing keeps a film unpolarised. So a stack's barriers are for the film's middle, between faces whose own can differ by 2 eV. An insulator that is grown on a sheet may meet it quite differently, and its screening of the sheet's gap isn't included.", "A stack has a gap if r²SCAN gives it over 0.3 eV at its one k-point. The others are averaged in, and the mean is unsound if they are the majority.", "The learned potential treated Dy as Y. DFT has Dy with its 4f shell in the core, so the edges leave out any 4f levels.", "By our own rule, a cell is partly crystallised if its cations' strongest Bragg peak is over half a perfect crystal's. Glassy ones have 0.15 to 0.4 of it, and some lie between.", "The hybrid's gaps of these glasses can miss those of real films by about 2 eV either way. Silica's is 9.9 eV against a measured 8.9 (Afanas'ev and Stesmans, 2000).", "The quick quench leaves defects in some films, such as molecules of water, or silicon with under four anions."], "this_stack": {"electron_barrier_ev": 3.697, "hole_barrier_ev": 0.085, "r2scan_gap_at_one_k_point_ev": 1.184}, "mean_of_all_stacks": {"electron_barrier_ev": 3.273, "hole_barrier_ev": 0.509, "percent_with_a_gap": 100.0}, "partly_crystallised": true, "strongest_bragg_peak_of_the_cations": 0.581, "closest_pair_across_without_hydrogen": {"atoms": "S–O", "angstrom": 3.09}, "hydrogens_on_no_anion": 0, "oxygens_with_two_or_more_hydrogens": 0, "quench_ps": 14.7, "structure_from_learned_potential": {"lattice_angstrom": [[11.0, 0.0, 0.0], [-5.5, 9.526, 0.0], [0.0, 0.0, 23.495]], "sites_fractional": [["Mo", 0.1825, 0.7066, 0.0642], ["S", 0.8504, 0.3722, 0.9968], ["S", 0.8532, 0.3774, 0.1286], ["Mo", 0.3496, 0.0403, 0.0648], ["S", 0.0183, 0.7081, 0.9968], ["S", 0.0153, 0.7066, 0.1288], ["Mo", 0.1828, 0.2067, 0.0641], ["S", 0.8507, 0.8744, 0.9974], ["S", 0.8502, 0.8727, 0.13], ["Mo", 0.3485, 0.539, 0.0648], ["S", 0.0172, 0.2063, 0.9977], ["S", 0.0172, 0.2073, 0.1304], ["Mo", 0.5153, 0.8729, 0.0651], ["S", 0.1828, 0.5404, 0.9987], ["S", 0.1821, 0.5402, 0.1311], ["Mo", 0.5157, 0.3738, 0.0632], ["S", 0.1841, 0.0405, 0.9979], ["S", 0.1816, 0.0395, 0.1304], ["Mo", 0.6838, 0.7079, 0.0631], ["S", 0.3486, 0.3732, 0.9977], ["S", 0.3499, 0.373, 0.1303], ["Mo", 0.8523, 0.0403, 0.0645], ["S", 0.5138, 0.7068, 0.9987], ["S", 0.5173, 0.7064, 0.1304], ["Mo", 0.6844, 0.2089, 0.0644], ["S", 0.3499, 0.874, 0.9986], ["S", 0.3483, 0.8724, 0.1308], ["Mo", 0.8514, 0.5407, 0.062], ["S", 0.5163, 0.2063, 0.9981], ["S", 0.5179, 0.211, 0.1306], ["Mo", 0.0163, 0.8731, 0.0635], ["S", 0.6823, 0.54, 0.9966], ["S", 0.6847, 0.5415, 0.1275], ["Mo", 0.017, 0.3728, 0.0638], ["S", 0.6841, 0.0404, 0.0001], ["S", 0.6847, 0.0408, 0.1305], ["Dy", 0.0212, 0.1646, 0.5132], ["O", 0.1794, 0.5834, 0.417], ["O", 0.1442, 0.7738, 0.7001], ["O", 0.6595, 0.4901, 0.2596], ["O", 0.4589, 0.963, 0.4292], ["O", 0.0363, 0.095, 0.6919], ["O", 0.2165, 0.7435, 0.8083], ["O", 0.6492, 0.5407, 0.376], ["Dy", 0.3791, 0.7462, 0.4487], ["O", 0.1085, 0.2184, 0.8291], ["Dy", 0.4678, 0.3148, 0.3986], ["O", 0.7429, 0.7596, 0.5296], ["Hf", 0.8022, 0.3908, 0.7147], ["O", 0.1794, 0.3801, 0.4919], ["O", 0.8162, 0.5863, 0.4874], ["Hf", 0.1387, 0.3801, 0.407], ["O", 0.9789, 0.8267, 0.6104], ["O", 0.8089, 0.1705, 0.8707], ["Hf", 0.4946, 0.056, 0.6188], ["Dy", 0.4857, 0.7141, 0.6923], ["Dy", 0.1539, 0.6342, 0.3231], ["O", 0.552, 0.928, 0.8781], ["Dy", 0.4829, 0.9634, 0.3369], ["O", 0.9608, 0.2227, 0.5991], ["O", 0.8639, 0.5986, 0.7115], ["Dy", 0.4674, 0.3363, 0.6555], ["O", 0.4281, 0.336, 0.8385], ["O", 0.8816, 0.8335, 0.4235], ["O", 0.4617, 0.2057, 0.5785], ["O", 0.5588, 0.7252, 0.4195], ["O", 0.702, 0.1808, 0.6464], ["Dy", 0.5074, 0.6208, 0.3367], ["O", 0.227, 0.4901, 0.8701], ["O", 0.5136, 0.8625, 0.7684], ["O", 0.037, 0.1628, 0.4065], ["Dy", 0.7737, 0.6581, 0.6392], ["O", 0.3297, 0.3111, 0.7306], ["O", 0.9842, 0.6202, 0.2635], ["Dy", 0.6899, 0.1451, 0.4553], ["O", 0.799, 0.3296, 0.5149], ["O", 0.4181, 0.8661, 0.6601], ["O", 0.6479, 0.6613, 0.7076], ["O", 0.5447, 0.0205, 0.5394], ["Dy", 0.9714, 0.5291, 0.4625], ["O", 0.095, 0.4078, 0.3216], ["O", 0.1509, 0.8243, 0.4698], ["O", 0.2759, 0.9239, 0.5835], ["O", 0.593, 0.6916, 0.872], ["O", 0.4299, 0.5973, 0.7791], ["Dy", 0.3468, 0.0399, 0.4992], ["Dy", 0.3919, 0.718, 0.843], ["Hf", 0.0247, 0.6867, 0.77], ["O", 0.5374, 0.2323, 0.4651], ["Dy", 0.1996, 0.7079, 0.6204], ["O", 0.3196, 0.4011, 0.3739], ["Dy", 0.9934, 0.3404, 0.8214], ["Hf", 0.8486, 0.9607, 0.3617], ["O", 0.4569, 0.0521, 0.2509], ["O", 0.8134, 0.2107, 0.7555], ["Hf", 0.1238, 0.8834, 0.3899], ["O", 0.3834, 0.1015, 0.6819], ["O", 0.5282, 0.1051, 0.7944], ["O", 0.3815, 0.2568, 0.2943], ["O", 0.9392, 0.7963, 0.8013], ["Hf", 0.8912, 0.3673, 0.5924], ["Hf", 0.5555, 0.2659, 0.2694], ["O", 0.7989, 0.0446, 0.4938], ["O", 0.1244, 0.0458, 0.5314], ["O", 0.2502, 0.8657, 0.337], ["O", 0.245, 0.037, 0.7825], ["O", 0.0428, 0.5511, 0.5567], ["O", 0.3001, 0.5648, 0.6379], ["Hf", 0.4326, 0.2172, 0.7789], ["O", 0.7566, 0.4376, 0.6208], ["O", 0.0201, 0.929, 0.3291], ["O", 0.3949, 0.7325, 0.3274], ["O", 0.9179, 0.4804, 0.7912], ["Dy", 0.6329, 0.3919, 0.5335], ["Dy", 0.0443, 0.0321, 0.7815], ["Hf", 0.2985, 0.3955, 0.8023], ["Dy", 0.6423, 0.8814, 0.5501], ["O", 0.6044, 0.3475, 0.7298], ["O", 0.9918, 0.6591, 0.3757], ["O", 0.9432, 0.1093, 0.3003], ["Dy", 0.1472, 0.3478, 0.6709], ["O", 0.9142, 0.3336, 0.4126], ["O", 0.5587, 0.513, 0.5974], ["O", 0.7425, 0.2579, 0.2479], ["Dy", 0.8244, 0.0736, 0.6792], ["Dy", 0.164, 0.167, 0.3269], ["O", 0.6816, 0.8805, 0.6395], ["O", 0.5124, 0.4708, 0.4807], ["O", 0.7251, 0.7888, 0.3153], ["Dy", 0.1686, 0.0366, 0.6263], ["Hf", 0.6837, 0.6551, 0.4538], ["Dy", 0.9709, 0.8193, 0.5195], ["Dy", 0.8678, 0.2517, 0.3222], ["Dy", 0.7111, 0.7253, 0.7922], ["O", 0.2648, 0.2879, 0.6109], ["Dy", 0.3439, 0.9166, 0.7447], ["Dy", 0.3674, 0.4867, 0.5531], ["O", 0.7941, 0.9556, 0.7763], ["O", 0.602, 0.234, 0.3448], ["O", 0.1498, 0.4164, 0.7563], ["Dy", 0.8387, 0.6657, 0.3182], ["Hf", 0.6693, 0.0429, 0.807], ["O", 0.262, 0.0944, 0.4034], ["O", 0.4256, 0.7051, 0.5315], ["O", 0.9836, 0.4303, 0.67], ["O", 0.7162, 0.0444, 0.3665], ["H", 0.9811, 0.614, 0.2226], ["H", 0.6759, 0.5201, 0.2201], ["H", 0.3596, 0.0041, 0.2396], ["H", 0.7627, 0.2399, 0.2099], ["H", 0.5892, 0.631, 0.9021], ["H", 0.7963, 0.1436, 0.9101], ["H", 0.5878, 0.9459, 0.9163], ["H", 0.227, 0.4551, 0.9077]]}, "structure_after_r2scan": {"lattice_angstrom": [[11.0, 0.0, 0.0], [-5.5, 9.526, 0.0], [0.0, 0.0, 23.495]], "sites_fractional": [["Mo", 0.1939, 0.7506, 0.065], ["S", 0.8612, 0.4164, 0.998], ["S", 0.8626, 0.4198, 0.1309], ["Mo", 0.3613, 0.0836, 0.0656], ["S", 0.0286, 0.7511, 0.9977], ["S", 0.027, 0.7506, 0.1311], ["Mo", 0.1946, 0.2503, 0.0651], ["S", 0.8609, 0.9174, 0.9977], ["S", 0.8612, 0.9169, 0.1312], ["Mo", 0.3611, 0.5833, 0.0656], ["S", 0.0282, 0.2503, 0.9984], ["S", 0.0277, 0.2501, 0.1317], ["Mo", 0.5261, 0.9158, 0.0657], ["S", 0.1948, 0.5843, 0.999], ["S", 0.1939, 0.5836, 0.1318], ["Mo", 0.5278, 0.4171, 0.0648], ["S", 0.1956, 0.0841, 0.9985], ["S", 0.1934, 0.0829, 0.1317], ["Mo", 0.6943, 0.7513, 0.0644], ["S", 0.3612, 0.417, 0.9984], ["S", 0.3613, 0.4166, 0.1317], ["Mo", 0.8618, 0.0836, 0.0649], ["S", 0.526, 0.75, 0.9992], ["S", 0.528, 0.7499, 0.1321], ["Mo", 0.695, 0.2516, 0.0655], ["S", 0.361, 0.9172, 0.9986], ["S", 0.3592, 0.9155, 0.1317], ["Mo", 0.8618, 0.5845, 0.064], ["S", 0.5279, 0.25, 0.9988], ["S", 0.5287, 0.2518, 0.1323], ["Mo", 0.0275, 0.9171, 0.0645], ["S", 0.694, 0.5841, 0.9978], ["S", 0.6957, 0.5854, 0.13], ["Mo", 0.0277, 0.4168, 0.065], ["S", 0.6934, 0.0835, 0.9998], ["S", 0.6945, 0.0826, 0.1311], ["Dy", 0.0161, 0.1496, 0.5095], ["O", 0.1924, 0.5828, 0.4173], ["O", 0.143, 0.7602, 0.697], ["O", 0.6646, 0.4874, 0.2614], ["O", 0.4582, 0.955, 0.4198], ["O", 0.0319, 0.0817, 0.6918], ["O", 0.2111, 0.7358, 0.8057], ["O", 0.6487, 0.5382, 0.3796], ["Dy", 0.3737, 0.7546, 0.4618], ["O", 0.0986, 0.2064, 0.8285], ["Dy", 0.4751, 0.311, 0.3994], ["O", 0.7395, 0.7537, 0.5335], ["Hf", 0.8003, 0.3935, 0.7116], ["O", 0.1769, 0.3683, 0.4936], ["O", 0.8121, 0.5787, 0.4873], ["Hf", 0.1438, 0.3768, 0.4092], ["O", 0.9738, 0.8214, 0.6083], ["O", 0.8, 0.1695, 0.8684], ["Hf", 0.4796, 0.0326, 0.6126], ["Dy", 0.4761, 0.6924, 0.6932], ["Dy", 0.1569, 0.6212, 0.3228], ["O", 0.5585, 0.9105, 0.8794], ["Dy", 0.4901, 0.9329, 0.3317], ["O", 0.9621, 0.204, 0.5971], ["O", 0.8638, 0.5965, 0.7047], ["Dy", 0.4706, 0.3207, 0.6556], ["O", 0.4174, 0.3212, 0.8406], ["O", 0.8643, 0.8234, 0.4263], ["O", 0.4551, 0.1894, 0.5759], ["O", 0.5378, 0.7118, 0.4212], ["O", 0.6913, 0.1269, 0.629], ["Dy", 0.5005, 0.6077, 0.3392], ["O", 0.2128, 0.48, 0.8682], ["O", 0.5078, 0.8488, 0.7667], ["O", 0.0387, 0.1557, 0.4078], ["Dy", 0.7601, 0.6715, 0.6375], ["O", 0.3283, 0.2976, 0.7314], ["O", 0.9699, 0.5897, 0.2689], ["Dy", 0.6811, 0.1322, 0.4511], ["O", 0.7953, 0.3178, 0.5122], ["O", 0.4189, 0.8485, 0.6562], ["O", 0.6342, 0.6344, 0.7133], ["O", 0.5117, 0.9817, 0.5298], ["Dy", 0.9699, 0.5195, 0.4634], ["O", 0.1023, 0.3983, 0.3224], ["O", 0.1602, 0.815, 0.4687], ["O", 0.2647, 0.9055, 0.5825], ["O", 0.5793, 0.6738, 0.8786], ["O", 0.423, 0.5846, 0.782], ["Dy", 0.3384, 0.0378, 0.4975], ["Dy", 0.3811, 0.7077, 0.8412], ["Hf", 0.0201, 0.6818, 0.7664], ["O", 0.536, 0.2217, 0.4658], ["Dy", 0.1953, 0.6897, 0.6183], ["O", 0.3202, 0.3873, 0.3747], ["Dy", 0.9841, 0.3289, 0.8156], ["Hf", 0.8502, 0.9524, 0.3622], ["O", 0.4813, 0.0553, 0.2521], ["O", 0.7995, 0.1951, 0.7523], ["Hf", 0.1426, 0.8759, 0.3869], ["O", 0.3836, 0.0854, 0.6792], ["O", 0.5133, 0.0833, 0.7983], ["O", 0.3933, 0.2437, 0.299], ["O", 0.9283, 0.7845, 0.7995], ["Hf", 0.8803, 0.3375, 0.5903], ["Hf", 0.574, 0.2682, 0.2751], ["O", 0.7899, 0.0352, 0.4944], ["O", 0.1247, 0.0352, 0.5288], ["O", 0.2594, 0.8578, 0.3299], ["O", 0.2378, 0.0224, 0.7791], ["O", 0.0353, 0.5309, 0.5569], ["O", 0.2929, 0.5463, 0.6381], ["Hf", 0.426, 0.2034, 0.7809], ["O", 0.7372, 0.3942, 0.6234], ["O", 0.0215, 0.9159, 0.3343], ["O", 0.3915, 0.7122, 0.3109], ["O", 0.9179, 0.4779, 0.7875], ["Dy", 0.6332, 0.3818, 0.5335], ["Dy", 0.0388, 0.0198, 0.7803], ["Hf", 0.2891, 0.3805, 0.8011], ["Dy", 0.6442, 0.8817, 0.556], ["O", 0.5995, 0.326, 0.7325], ["O", 0.0008, 0.6569, 0.3785], ["O", 0.95, 0.101, 0.3006], ["Dy", 0.1408, 0.3281, 0.6678], ["O", 0.9244, 0.3305, 0.4126], ["O", 0.56, 0.5008, 0.5984], ["O", 0.7578, 0.2614, 0.2453], ["Dy", 0.8186, 0.0553, 0.6798], ["Dy", 0.1694, 0.1615, 0.3309], ["O", 0.6908, 0.8467, 0.644], ["O", 0.5085, 0.4589, 0.4822], ["O", 0.7216, 0.7799, 0.3171], ["Dy", 0.1654, 0.0247, 0.6244], ["Hf", 0.673, 0.651, 0.4573], ["Dy", 0.969, 0.8075, 0.5175], ["Dy", 0.8759, 0.2468, 0.323], ["Dy", 0.7005, 0.7187, 0.7947], ["O", 0.2676, 0.2732, 0.6115], ["Dy", 0.3415, 0.905, 0.7404], ["Dy", 0.3657, 0.4717, 0.5538], ["O", 0.7885, 0.9453, 0.7757], ["O", 0.6339, 0.256, 0.3495], ["O", 0.1459, 0.4023, 0.7533], ["Dy", 0.8387, 0.6587, 0.325], ["Hf", 0.6623, 0.0328, 0.8057], ["O", 0.265, 0.0868, 0.4048], ["O", 0.4339, 0.6947, 0.5384], ["O", 0.9677, 0.3976, 0.6691], ["O", 0.7211, 0.0399, 0.3651], ["H", 0.9336, 0.5367, 0.2344], ["H", 0.6736, 0.5231, 0.2232], ["H", 0.3803, 0.0095, 0.2488], ["H", 0.7417, 0.193, 0.2163], ["H", 0.5432, 0.5748, 0.8854], ["H", 0.7691, 0.1425, 0.907], ["H", 0.6103, 0.8888, 0.9066], ["H", 0.2039, 0.4363, 0.9047]]}, "definitions": "The barrier for holes is the channel's valence edge less the insulator's, and that for electrons is the insulator's conduction edge less the channel's. By our own rule, the glass's valence edge passes over one filled level for every 20 anions, which in oxides usually puts it 0.2 to 0.7 eV under the highest, and with nitrogen can put it further. Its conduction edge passes over up to as many empty levels that are spread over fewer than ten atoms.", "run_times": ["r²SCAN and HSE06 on the channel in our DFT code, 2 runs (3 to 12 atoms): 8 to 30 s each on 16 vCPUs (AMD EPYC, Intel Xeon).", "melt, quench and vibrations of the glass with PET-MAD, 6 runs (98 atoms): 1,525 to 2,389 s each on 4 vCPUs (AMD EPYC).", "r²SCAN relaxation of the glass in our DFT code, 6 runs (98 atoms): 122 to 829 s each on 16 vCPUs (AMD EPYC).", "levels of the glass in our DFT code, once with HSE06 and twice with dielectric-dependent PBE0, 6 runs (98 atoms): 315 to 816 s each on 16 vCPUs (AMD EPYC, Intel Xeon).", "melt and quench of the film with PET-MAD, 16 runs (118 atoms): 1,806 to 2,232 s each on 4 vCPUs (AMD EPYC).", "relaxation of the sheet on the film with PET-MAD and D3, 16 runs (154 atoms): 450 to 944 s each on 4 vCPUs (AMD EPYC).", "r²SCAN+rVV10 relaxation of the stack in our DFT code, 16 runs (154 atoms): 80 to 267 s each on 16 vCPUs (AMD EPYC, Intel Xeon)."]}